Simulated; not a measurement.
{"formula": "Sc6GaAl2", "space_group": "P4_2/mnm", "property": "a calculation that gave no result", "of": {"calculation": "magnetocrystalline anisotropy", "settings": {"functional": "r2SCAN", "self-consistent": false}}, "method": {"name": "magnetocrystalline anisotropy, for the crystal as relaxed in r²SCAN", "program": "dft"}, "caution": "The crystal's structure or ground state is in some doubt; see the notes after the results.", "structure": {"cell": {"a": 9.1, "c": 4.614}, "sites": [["Sc", "4f", 0.3724, 0.3724, 0], ["Sc", "8i", 0.0237, 0.3122, 0], ["Ga", "2a", 0, 0, 0], ["Al", "4g", 0.2983, 0.7017, 0]], "relaxed_in": "r²SCAN", "starting_structure": "a calculated one from the Alexandria database"}, "ground_state": {"method": "r²SCAN", "program": "dft", "energy_above_hull_meV_per_atom": 65, "magnetic_order": "antiferromagnetic", "kind_of_order_is_decided_in_this_method": false}, "notes_on_the_results": {"notes": ["The anisotropy is not settled, since the spins' response to spin–orbit coupling could not be solved.", "The remaining notes are on the crystal's structure and ground state.", "The magnetic order is undecided, since the lowest states are too close to rank with confidence. DFT often gives a metal weak moments that the real one lacks, so this one's may not be real."]}, "run_times": {"this_calculation": ["r²SCAN single point with force-theorem magnetic anisotropy, stopped by an error (18 atoms, 108 k-points, spin-polarised): 3.9 min on 16 vCPUs (Intel Xeon)."]}}